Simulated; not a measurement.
{"formula": "NdPt2", "space_group": "Fd-3m", "property": "relaxed structure and ground state", "method": {"name": "r²SCAN+D3", "program": "our DFT code", "in_general": "The crystal is relaxed with density functional theory in our DFT code, a plane-wave PAW code, using r²SCAN+D3, with spin. That is r²SCAN, a meta-GGA functional, with the D3(BJ) correction for dispersion forces. DFT starts from a learned potential's guess (PET-MAD or PET-OMat) where that lies near the starting structure, and from the starting structure too where the guess goes far. A few collinear magnetic orders are tried wherever a moment survives, and the relaxation keeps the starting symmetry unless such an order lowers it. All this is at 0 K, for perfectly ordered crystals, without zero-point energy, spin–orbit coupling or a Hubbard U. D3 adds an attraction between pairs of atoms, whose strength goes by their elements and their numbers of neighbours. It is used with Becke–Johnson damping and without its three-body term. D4 has one, but its pair terms differ too, since they depend on charges and have other fitted numbers. In the binding between layers, chains or molecules, that difference outweighed the triples in about half of 38 crystals that we compared. For some elements the pairs' strength can change abruptly with the number of neighbours, which put steps of up to 75 meV per atom in the energies of their measured crystals as we scaled the cells. Such steps turned up with Cr, Mn, Fe, Co, Ni, Ge, Mo, Tc, Ru, Pd, In, Sn, W, Re, Tl and Pb, though seldom with some of them.", "caveats": ["Holding 4f in the core leaves false steps in formation energy. Beyond La's own error against measurement, our sesquioxides in plain r²SCAN are bound too weakly by 0.4 eV for each Pr, 0.25 for Nd and 0.1 for Sm, and too strongly by up to 0.1 for Tb to Er and 0.2 for Tm.", "The steps are smaller in alloys. The energy above competing phases mostly cancels these steps. A frozen 4f shell overstates the lanthanides' contraction. In our r²SCAN tests against measured cells, insulators' volumes were typically 2% too large with Pr or Nd and 1 to 2% too small with Dy to Tm, against 0.5% too large with Y, La or Lu.", "Our PAW files hold the 4f electrons of Nd in the core, as those of a trivalent ion, so its 4f moments and levels are left out unless a method treats that shell by name."]}, "notes": ["Nd is calculated as trivalent, with its 4f electrons held in the core, so their moment and levels are left out. Its PAW file is pslibrary's, regenerated by Quantum ESPRESSO 7.5's atomic code with an added f projector that was set by agreement with VASP.", "Holding 4f in the core leaves false steps in formation energy. Beyond La's own error against measurement, our sesquioxides in plain r²SCAN are bound too weakly by 0.4 eV for each Pr, 0.25 for Nd and 0.1 for Sm, and too strongly by up to 0.1 for Tb to Er and 0.2 for Tm. Gd's and Lu's, with 4f in the valence, are 0.15 and 0.2 too weak on that scale. The steps are smaller in alloys. The energy above competing phases mostly cancels these steps. A frozen 4f shell overstates the lanthanides' contraction. In our r²SCAN tests against measured cells, insulators' volumes were typically 2% too large with Pr or Nd and 1 to 2% too small with Dy to Tm, against 0.5% too large with Y, La or Lu."], "structure": {"origin_choice": 2, "cell": {"a": 7.718}, "sites": [["Nd", "8a", 0.125, 0.125, 0.125], ["Pt", "16d", 0.5, 0.5, 0.5]], "relaxed_in": "r²SCAN+D3", "starting_structure": "a measured one from the Crystallography Open Database", "before_relaxation": {"space_group": "Fd-3m", "origin_choice": 2, "cell": {"a": 7.694}, "sites": [["Nd", "8a", 0.125, 0.125, 0.125], ["Pt", "16d", 0.5, 0.5, 0.5]]}}, "values": {"volume_Å3_per_atom": 19.16, "density_g_per_cm3": 15.44, "formation_energy_eV_per_atom": -1.137, "band_gap_eV": 0.0, "magnetic_order_without_4f_moments": "none"}, "measured": ["Measured at an unlisted temperature: a = 7.694 Å (Compton and Matthias, Acta Crystallographica 12, 651, 1959; COD 2310887). The relaxed volume is 0.9% larger."], "notes_on_the_results": {"notes": ["Relaxed NdPt₂: space group Fd-3m, 6 atoms in the primitive cell, 19.16 Å³ per atom, 15.44 g/cm³", "Neighbours: Nd has 12 Pt at 3.20 Å and 4 Nd at 3.34 Å. Pt has 6 Pt at 2.73 Å and 6 Nd at 3.20 Å [icosahedron].", "Formation energy: −1.137 eV per atom, from double hcp Nd (space group P6_3/mmc) and fcc Pt (space group Fm-3m).", "Magnetism: no moments. No lower state came from starting with parallel spins. Nd's 4f moment is left out, since its 4f electrons are held in the core.", "Band gap (r²SCAN+D3): none, so it is a metal. Its electrons could fill whole bands, but these overlap the next by at least 0.71 eV. The density of states at the Fermi level, averaged over about 0.1 eV, is 0.28 per eV per atom."]}, "run_times": {"this_calculation": ["The learned potential PET-OMat, first guess at the structure, which DFT may not use (6 atoms): 8 s on 4 vCPUs (Intel Xeon).", "Our DFT code, r²SCAN+D3 single point, 5 runs (6 atoms): from 5 s (7×7×7 k-mesh, spin-polarised, light settings) to 10 s (9×9×9 k-mesh) on 4 vCPUs (AMD EPYC), summing to 35 s.", "Our DFT code, r²SCAN+D3 relaxation (6 atoms, 7×7×7 k-mesh, 5 steps): 7 s on 4 vCPUs (AMD EPYC).", "Our DFT code, r²SCAN+D3 single point with band energies (6 atoms, 7×7×7 k-mesh, bands at 72 k-points): 7 s on 4 vCPUs (AMD EPYC).", "s-dftd3, D3 dispersion energies at several volumes (6 atoms): 1 s on 4 vCPUs (Intel Xeon).", "Together these used 3.9 vCPU-minutes."]}}